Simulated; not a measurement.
{"formula": "LaZn2Ga", "space_group": "Amm2", "property": "optical response and colour of a metal", "method": {"name": "r²SCAN", "program": "dft", "known_error": "In our tests on 21 metals, its reflectance near 633 nm missed the measured one by 4 percentage points in the median, but by 19 to 28 in copper, TiN and AuAl₂, and in an earlier test by 38 in VN."}, "notes": ["The spectrum is that of independent particles, without local fields or spin–orbit coupling. The free electrons' damping isn't calculated, but taken as 0.1 eV. The transitions between bands are smeared by 0.1 eV, and their lifetimes, which would smooth peaks and dips, are left out.", "A reflectance is a flat surface's at normal incidence, and the colour is that of its mirror reflection in daylight. They and ε are means over polarisations. The film is free-standing and has that mean ε, and the sunlight is AM1.5G. The sphere is far smaller than the wavelength, and a value for a range is a mean over photon energy. The dip is the lowest clear local minimum from 390 to 750 nm, and its place is only rough.", "r²SCAN misplaces the f levels of La, so the transitions from or to them are unreliable.", "The lowest plasmon is taken as the first energy at which ε₁ rises through zero with an ε₂ under 2, or under 5 if that zero is sharp. The strongest peak of energy loss can lie far higher. Over 8 eV ε₁ often grazes zero, so the plasmon can be many eV wide, and another zero could have counted. Its energy hasn't been tested against measurement."], "structure": {"cell": {"a": 6.622, "b": 4.664, "c": 10.549}, "sites": [["La", "2a", 0, 0, 0], ["La", "2b", 0.5, 0, 0.2118], ["Zn", "2a", 0, 0, 0.3048], ["Zn", "2b", 0.5, 0, 0.9053], ["Zn", "4c", 0.1879, 0, 0.7248], ["Ga", "4c", 0.3071, 0, 0.4931]], "relaxed_in": "r²SCAN", "starting_structure": "a calculated one from the Alexandria database"}, "values": {"unscreened_plasma_energy_of_free_electrons_eV": 2.6, "least_unscreened_plasma_energy_over_polarisations_eV": 2.44, "polarisation_of_plasmon_and_onset": "along a", "lowest_plasmon_eV": 12.88, "interband_onset_eV": null, "reflectance_percent": {"450 nm": 62, "550 nm": 64, "633 nm": 62, "650 nm": 61}, "permittivity_at_633_nm": {"ε1": -0.14, "ε2": 33}, "dip_in_reflectance": {"wavelength_nm": 690, "reflectance_percent": 60}, "interband_ε2": {"0.5 eV": 44, "0.75 eV": 56, "1 eV": 50, "1.25 eV": 37, "1.5 eV": 35, "2 eV": 33, "3 eV": 14, "5 eV": 7.2}, "plasmonic_quality_−ε1/ε2_at_633_nm": 0.0, "colour_CIELAB": {"L*": 84, "a*": -1, "b*": 1, "C*": 1}, "sunlight_absorbed_by_an_opaque_piece_percent": 38, "daylight_through_a_10_nm_film_percent": 15, "width_of_hyperbolic_range_eV": 0.0, "absorption_of_a_small_sphere_in_water_um2_per_um3": {"400 to 700 nm": 12, "700 to 1350 nm": 3.7}, "mean_interband_ε2_from_800_to_2500_nm": 45}, "ground_state": {"method": "r²SCAN", "program": "dft", "energy_above_hull_meV_per_atom": 66, "magnetic_order": "none"}, "notes_on_the_results": {"notes": ["The free electrons' plasma energy is 2.60 eV (2.7 along a, 2.6 along b and 2.4 along c). The plasmon is given for light polarised along a, where the crystal conducts best. That polarisation's ε₁ first rises through zero at 0.24 eV, but with an ε₂ of 116 that is too damped to count as a plasmon. The lowest zero that is sharp, or has little loss, is the plasmon at 12.88 eV.", "Up to 8 eV, the mean ε₂ of the transitions between bands has a local peak of 56 at 0.8 eV. For light polarised along a, the ε₂ of the transitions between bands is already over 1 at 0.3 eV, the lowest energy that is looked at, so no onset is given. A clear window, in which it stays under 1 just above the plasmon, is looked for only where the plasmon lies under 5 eV.", "At 633 nm, by axis, ε is −4.0 + 32i along a, 8.0 + 31i along b and −4.5 + 37i along c. Depending on the polarisation, it reflects 63% along a, 57% along b and 65% along c, a contrast of 8 points.", "The absorption of a small sphere of it in water has no strong, clear peak between 0.5 and 5 eV, but rises to 73 μm² per μm³ by 5 eV. The sphere's plasmon needs ε₁ near −3.5 and a small ε₂.", "From 1.53 eV to 2.20 eV, ε₁ is negative for one polarisation and positive for another, and that is the widest of several such stretches. But to count as hyperbolic it has to be larger in size than ε₂ in both, and no such range is 0.05 eV wide. Within that stretch it comes nearest at 2.01 eV, where ε is −6.0 + 32i along a, 6.0 + 31i along b and −6.7 + 36i along c."]}, "run_times": {"this_property": ["r²SCAN single point with independent-particle optics (8 atoms, 384 k-points, 120 bands, k·p interpolation between the k-points): 2.3 min on 4 vCPUs (AMD EPYC)."]}}